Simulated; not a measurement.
{"formula": "Pb6(BAs4O16)(AsO4)", "space_group": "P-4", "property": "effective masses", "method": {"name": "r²SCAN without spin–orbit coupling or phonons, as the bare bands' conductivity masses, averaged over each edge's carriers at 300 K", "program": "The DFT code and BoltzTraP2 26.3.1"}, "notes": ["A carrier's mass is the harmonic mean over directions.", "The distance to the next band is the least at one k-point, among the states within 0.1 eV of the edge.", "Spin–orbit coupling on its heavy atoms can change the masses markedly.", "Coordinates of k are in the reciprocal axes of the conventional cell.", "The remaining notes are on the crystal's structure and ground state.", "The gap in r²SCAN is typically 20 to 30% too narrow, by our tests.", "With spin–orbit coupling a gap in r²SCAN is usually too narrow, so it needn't be nearer the real one than the gap without."], "caution": "Some of these results are doubtful; see the notes after them.", "values": {"electron_mass_mₑ": 1.1, "electron_masses_by_direction_mₑ": {"in the ab plane": 0.85, "along c": 2.1}, "electron_density_of_states_mass_mₑ": 1.6, "effective_density_of_conduction_states_at_300_K_per_cm3": 4.9e+19, "conduction_bottom_at": "near k = (0.5, 0.5, 0.27)", "distance_to_the_next_conduction_band_eV": 0.05, "hole_mass_mₑ": 4.2, "hole_masses_by_direction_mₑ": {"in the ab plane": 7.7, "along c": 2.2}, "hole_density_of_states_mass_mₑ": 6.7, "effective_density_of_valence_states_at_300_K_per_cm3": 4.3e+20, "valence_top_at": "X", "distance_to_the_next_valence_band_eV": 0.0}, "structure": {"cell": {"a": 7.226, "c": 9.739}, "sites": [["Pb", "2g", 0, 0.5, 0.5313], ["Pb", "4h", 0.3353, 0.277, 0.8242], ["B", "1a", 0, 0, 0], ["As", "1d", 0.5, 0.5, 0.5], ["As", "4h", 0.226, 0.1975, 0.1979], ["O", "4h", 0.1397, 0.3572, 0.303], ["O", "4h", -0.005, 0.7186, 0.7276], ["O", "4h", 0.0457, 0.1647, 0.0811], ["O", "4h", 0.4187, 0.6735, 0.3999], ["O", "4h", 0.3998, 0.2931, 0.1051]], "relaxed_in": "r²SCAN", "starting_structure": "a calculated one from the Materials Project"}, "ground_state": {"method": "r²SCAN", "program": "dft", "energy_above_hull_meV_per_atom": 0, "magnetic_order": "none"}, "notes_on_the_results": {"notes": ["The remaining notes are on the crystal's structure and ground state.", "The crystal's relaxation moved far from the starting structure.", "The ground state's band edges weren't searched for again with spin–orbit coupling, so its gap with that may be too wide."], "on_the_method": {"known_error": "We have no test on bands as narrow as its holes', whose masses depend strongly on the functional, and whose real carriers often hop as small polarons."}}, "run_times": {"this_property": ["r²SCAN single point with band energies, 6 runs (32 atoms, 36 k-points): from 17 s (bands at 20 k-points) to 3.1 min (bands at 320 k-points) on 16 vCPUs (AMD EPYC), summing to 9.2 min.", "BoltzTraP2, band interpolation and Boltzmann transport (32 atoms, 6 bands, 400 irreducible k-points): 8 s on 4 vCPUs (AMD EPYC).", "Together these used 2.5 vCPU-hours."]}}